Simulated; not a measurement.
{"formula": "Ba2AtBrF2", "space_group": "P4mm", "property": "spin–orbit splittings at the band edges", "method": {"name": "r²SCAN with spin–orbit coupling", "program": "dft", "known_error": "In our tests on 11 semiconductors with no atom heavier than tellurium, r²SCAN's split-off energies were typically 5% under the measured ones (in Carrier and Wei, arXiv:cond-mat/0403409), while its gaps are usually too narrow, and its spin splittings have had only one test against measurement (Sakano et al., arXiv:1205.3005)."}, "notes": ["The bands, and so the gap, were made self-consistent with spin–orbit coupling, with no atom moved.", "The remaining notes are on the crystal's structure and ground state.", "Nearly all the compounds of At from which the hull is built are copies of like elements' compounds, so a missing competing phase is likelier than usual.", "Spin–orbit coupling, left out unless a result names it, is strong in At. In our r²SCAN tests it raised four astatides' formation energies by 0.2 eV per At atom, lowered KAtF₄'s by as much, and narrowed the astatides' gaps by up to 0.9 eV.", "The gap of a halide in r²SCAN+rVV10 is typically 25 to 35% too narrow, by our tests.", "With spin–orbit coupling a gap in r²SCAN+rVV10 is usually too narrow, so it needn't be nearer the real one than the gap without."], "structure": {"cell": {"a": 4.547, "c": 8.163}, "sites": [["Ba", "1a", 0, 0, 0], ["Ba", "1b", 0.5, 0.5, 0.3389], ["At", "1a", 0, 0, 0.5476], ["Br", "1b", 0.5, 0.5, 0.8663], ["F", "2c", 0.5, 0, 0.1777]], "relaxed_in": "r²SCAN+rVV10", "starting_structure": "a guess, made by putting other elements into another crystal's structure, with its cell estimated from like compounds, by learned potentials and a fit to DFT's volumes"}, "values": {"r²SCAN_gap_without_the_coupling_eV": 4.53, "r²SCAN_gap_with_the_coupling_eV": 3.72, "valence_top_at": "Γ", "conduction_bottom_at": "Γ", "valence_spin_splitting_meV": 0, "valence_spin_splitting_coefficient_α_eV_Å": "under 0.05", "conduction_spin_splitting_meV": 0, "conduction_spin_splitting_coefficient_α_eV_Å": "under 0.05"}, "ground_state": {"method": "r²SCAN+rVV10", "program": "dft", "energy_above_hull_meV_per_atom": 14, "magnetic_order": "none"}, "notes_on_the_results": {"notes": ["Without the coupling, the valence edge at Γ has three levels within 397 meV. With it, the second pair of levels there lies 448 meV lower than the first, and the third 1.88 eV lower. The closest fit to one threefold level has a split-off energy of 1.63 eV. That doesn't count as a value, since levels so far apart may be unrelated, and fit by chance.", "Without the coupling, the conduction edge isn't a threefold level that lies clear of the other bands, so it gets no split-off energy.", "Spins at the valence edge: the band's two branches lie within 1 meV of each other. Near Γ they have no splitting that is linear in k, or one with a coefficient under 0.05 eV Å.", "Spins at the conduction edge: the band's two branches lie within 1 meV of each other. Near Γ they have no splitting that is linear in k, or one with a coefficient under 0.05 eV Å. The fit gives about 0.005, which is too small to be resolved here."]}, "run_times": {"this_property": ["r²SCAN single point, 2 runs (6 atoms): 7 s (75 k-points) and 15 s (216 k-points) on 4 vCPUs (Intel Xeon).", "r²SCAN single point with band energies, 2 runs (6 atoms, 75 k-points): 6 s (bands at 3 k-points) and 16 s (bands at 58 k-points) on 4 vCPUs (Intel Xeon).", "r²SCAN+SOC single point with band energies (6 atoms, 75 k-points, with a search for the band edges over many further k-points): 46 s on 16 vCPUs (Intel Xeon).", "Together these used 15 vCPU-minutes."]}}